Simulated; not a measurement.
{"formula": "TiCuSn", "space_group": "I4/mmm", "property": "plasma frequency and Fermi velocity", "method": {"name": "r²SCAN", "program": "The DFT code and BoltzTraP2 26.3.1", "known_error": "In our tests on 28 metals, its plasma frequencies missed the measured ones by 13% in the median and were mostly too high, most of all in the magnets Fe and FeSn, at 1.7 and 2.6 times the measured."}, "notes": ["BoltzTraP2 interpolated the bands from 525 irreducible k-points. The sums over the Fermi surface are at 300 K, without spin–orbit coupling. The plasma frequency is Drude's, unscreened. All electrons are taken to have one mean free path λ, which isn't calculated. Correlations that make electrons heavier are left out."], "structure": {"cell": {"a": 3.897, "c": 13.628}, "sites": [["Ti", "4e", 0, 0, 0.16], ["Cu", "4c", 0, 0.5, 0], ["Sn", "4e", 0, 0, 0.3649]], "relaxed_in": "r²SCAN", "starting_structure": "a guess, made by putting other elements into a known structure and scaling its cell"}, "values": {"plasma_frequency_eV": 3.35, "rms_fermi_velocity_1e5_m_per_s": 4.35, "resistivity_times_mean_free_path_1e-16_ohm_m2": 19.9, "lowest_plasma_frequency_eV": 2.61, "highest_plasma_frequency_eV": 3.67, "resistivity_times_mean_free_path_along_best_axis_1e-16_ohm_m2": 16.9, "resistivity_times_mean_free_path_along_worst_axis_1e-16_ohm_m2": 30.4}, "ground_state": {"method": "r²SCAN", "program": "dft", "energy_above_hull_meV_per_atom": 71, "magnetic_order": "none"}, "notes_on_the_results": {"notes": ["The plasma frequency is 3.67 eV in the ab plane and 2.61 along c, with a root mean square of 3.35. On their own k-mesh, these sums have 0.39 states per eV and atom at the Fermi level.", "The resistivity times λ is 16.9 × 10⁻¹⁶ Ω m² in the ab plane and 30.4 along c, with a harmonic mean of 19.9.", "The remaining notes are on the crystal's structure and ground state.", "Another structure of this formula, one from the Materials Project in space group P6_3mc, lies 62 meV per atom below the crystal."]}, "run_times": {"this_property": ["r²SCAN single point with band energies, 4 runs (6 atoms, 400 k-points): from 7 s (bands at 87 k-points) to 46 s (bands at 320 k-points) on 4 vCPUs, summing to 1.8 min.", "r²SCAN single point with band energies (6 atoms, 400 k-points, bands at 525 k-points): 7 s on 16 vCPUs (Intel Xeon).", "BoltzTraP2, band interpolation and Boltzmann transport, 3 runs (6 atoms, 4 bands): from 3 s (180 irreducible k-points) to 4 s (525 irreducible k-points) on 4 vCPUs (AMD EPYC), summing to 11 s.", "Together these used 9.7 vCPU-minutes."]}}